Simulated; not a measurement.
{"formula": "MgZn6Ga12", "space_group": "R-3", "property": "plasma frequency and Fermi velocity", "method": {"name": "r²SCAN", "program": "The DFT code and BoltzTraP2 26.3.1", "known_error": "In our tests on 28 metals, its plasma frequencies missed the measured ones by 13% in the median and were mostly too high, most of all in the magnets Fe and FeSn, at 1.7 and 2.6 times the measured."}, "notes": ["BoltzTraP2 interpolated the bands from 6360 irreducible k-points. The sums over the Fermi surface are at 300 K, without spin–orbit coupling. The plasma frequency is Drude's, unscreened. All electrons are taken to have one mean free path λ, which isn't calculated. Correlations that make electrons heavier are left out."], "structure": {"cell": {"a": 10.966, "c": 9.75}, "sites": [["Mg", "3a", 0, 0, 0], ["Zn", "18f", 0.0291, 0.1511, 0.6973], ["Ga", "18f", 0.0642, 0.4652, 0.6032], ["Ga", "18f", 0.0687, 0.4617, 0.1036]], "relaxed_in": "r²SCAN", "starting_structure": "a calculated one from the Alexandria database"}, "values": {"plasma_frequency_eV": 5.64, "rms_fermi_velocity_1e5_m_per_s": 8.31, "resistivity_times_mean_free_path_1e-16_ohm_m2": 13.6, "lowest_plasma_frequency_eV": 5.51, "highest_plasma_frequency_eV": 5.7, "resistivity_times_mean_free_path_along_best_axis_1e-16_ohm_m2": 13.4, "resistivity_times_mean_free_path_along_worst_axis_1e-16_ohm_m2": 14.2}, "ground_state": {"method": "r²SCAN", "program": "dft", "energy_above_hull_meV_per_atom": 92, "magnetic_order": "none"}, "notes_on_the_results": {"notes": ["The plasma frequency is 5.70 eV in the ab plane and 5.51 along c, with a root mean square of 5.64. On their own k-mesh, these sums have 0.31 states per eV and atom at the Fermi level.", "The resistivity times λ is 13.4 × 10⁻¹⁶ Ω m² in the ab plane and 14.2 along c, with a harmonic mean of 13.6."]}, "run_times": {"this_property": ["r²SCAN single point with band energies, 15 runs (19 atoms, 162 k-points): from 21 s (bands at 46 k-points) to 3.8 min (bands at 1,590 k-points) on 16 vCPUs, summing to 25 min.", "BoltzTraP2, band interpolation and Boltzmann transport, 5 runs (19 atoms, 7 bands): from 5 s (46 irreducible k-points) to 47 s (2,446 irreducible k-points) on 4 vCPUs (AMD EPYC), summing to 74 s.", "BoltzTraP2, band interpolation and Boltzmann transport (19 atoms, 7 bands, 6,360 irreducible k-points): 1.9 min on 32 vCPUs (AMD EPYC).", "Together these used 7.7 vCPU-hours."]}}